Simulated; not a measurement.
{"formula": "Ba7Ti2Nb4O21", "space_group": "R-3m", "property": "electronic permittivity and Born charges", "method": {"name": "HSE06 perturbation theory, with the ions held, on the structure from r²SCAN", "program": "dft", "known_error": "In our tests of HSE06 on 19 crystals without moments, the electronic permittivity was typically 2% from the measured one, and at worst 35% too low."}, "notes": ["The indices and the reflectance, at normal incidence, hold well below the gap and above the vibrations, and the polarisability is by Clausius and Mossotti's relation. A single permittivity is a mean over directions, and the single index and the reflectance follow from the mean electronic permittivity. The principal indices are listed lowest first, and the birefringence is their spread.", "Tensors have x along a and y in the plane of a and b, and a Born tensor is that of the atom at its site's listed position, with a row for each direction of the field. An element's sites are numbered in the structure's order.", "The structure's stability wasn't tested in HSE06.", "The remaining notes are on the crystal's structure and ground state.", "In a wide-gap oxide of Ti, V, Nb, Ta, Mo or W, the gap in r²SCAN is typically 0 to 15% below the measured edge of absorption, by our tests."], "structure": {"cell": {"a": 5.775, "c": 49.599}, "sites": [["Ba", "3a", 0, 0, 0], ["Ba", "6c", 0, 0, 0.1497], ["Ba", "6c", 0, 0, 0.236], ["Ba", "6c", 0, 0, 0.3817], ["Ti", "6c", 0, 0, 0.0749], ["Nb", "6c", 0, 0, 0.3079], ["Nb", "6c", 0, 0, 0.4559], ["O", "9e", 0.5, 0, 0], ["O", "18h", 0.1626, 0.8374, 0.0927], ["O", "18h", 0.1636, 0.8364, 0.4729], ["O", "18h", 0.1642, 0.8358, 0.7128]], "relaxed_in": "r²SCAN", "starting_structure": "a calculated one from the Materials Project"}, "values": {"electronic_permittivity": 4.46, "refractive_index": 2.11, "principal_refractive_indices": [2.024, 2.153, 2.153], "birefringence": 0.129, "reflectance_below_the_gap": 0.128, "electronic_polarisability_Å3_per_formula_unit": 61.0, "electronic_permittivity_tensor": [[4.64, 0, 0], [0, 4.64, 0], [0, 0, 4.1]], "born_charges_e": [{"site": "Ba1", "mean": 2.64, "tensor": [[2.94, 0, 0], [0, 2.94, 0], [0, 0, 2.03]]}, {"site": "Ba2", "mean": 3.11, "tensor": [[2.91, 0, 0], [0, 2.91, 0], [0, 0, 3.53]]}, {"site": "Ba3", "mean": 2.8, "tensor": [[2.86, 0, 0], [0, 2.86, 0], [0, 0, 2.67]]}, {"site": "Ba4", "mean": 2.7, "tensor": [[2.83, 0, 0], [0, 2.83, 0], [0, 0, 2.44]]}, {"site": "Ti", "mean": 5.55, "tensor": [[6.15, 0, 0], [0, 6.15, 0], [0, 0, 4.35]]}, {"site": "Nb1", "mean": 6.99, "tensor": [[7.48, 0, 0], [0, 7.48, 0], [0, 0, 6.0]]}, {"site": "Nb2", "mean": 5.81, "tensor": [[6.32, 0, 0], [0, 6.32, 0], [0, 0, 4.79]]}, {"site": "O1", "mean": -2.96, "tensor": [[-1.93, 0, 0], [0, -4.28, -1.75], [0, -1.44, -2.68]]}, {"site": "O2", "mean": -2.76, "tensor": [[-3.56, 1.03, -1.17], [1.03, -2.38, 0.68], [-0.89, 0.51, -2.34]]}, {"site": "O3", "mean": -2.42, "tensor": [[-3.0, 0.77, -0.66], [0.77, -2.11, 0.38], [-0.66, 0.38, -2.16]]}, {"site": "O4", "mean": -2.76, "tensor": [[-3.46, 0.92, -1.19], [0.92, -2.4, 0.69], [-1.05, 0.61, -2.43]]}]}, "ground_state": {"method": "r²SCAN", "program": "dft", "energy_above_hull_meV_per_atom": 1, "magnetic_order": "none"}, "run_times": {"this_property": ["HSE06 single point (34 atoms, 16 k-points): 21 s on 16 vCPUs (AMD EPYC).", "HSE06 DFPT permittivity and Born charges with their ground state (34 atoms, 16 k-points, further k-points of its own for the field's response): 3.9 min on 32 vCPUs (Intel Xeon).", "Together these used 2.2 vCPU-hours."]}}